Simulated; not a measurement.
{"formula": "BaMoO4", "space_group": "I4_1/a", "property": "the gap and the moments in HISS, a hybrid with two range separations", "method": {"name": "a middle-range hybrid, starting from the crystal as relaxed in r²SCAN", "program": "dft", "run_in": "HISS", "in_general": "HISS has exact exchange only at middle range (Lucero et al., 2012). Spin–orbit coupling and zero-point motion are left out. Allowing for those, in our tests it usually beat HSE06 in main-group semiconductors above 1.5 eV (tetrahedral ones mostly within 0.3), copper and silver halides, and wide-gap ionic crystals, though there it stays too narrow. Narrower gaps were too wide, and transition-metal oxides' by up to 3 eV. The DFT code gives the levels and the moments, and our own scripts find the band edges among them.", "caveats": ["The authors of HISS fitted its three parameters partly to the band gaps of a small set of solids, and this crystal may have been among them."]}, "notes": ["The DFT code calculated the crystal as relaxed in r²SCAN, with no atom moved, in HISS, which has exact exchange only at middle range, on PBE: at most 36%, where two electrons are 0.8 Å apart, and none where they meet or are far apart."], "values": {"band_gap_by_HISS_in_eV": 6.31, "excess_of_the_least_direct_gap_over_the_band_gap_by_HISS_in_eV": 0}, "structure": {"origin_choice": 2, "cell": {"a": 5.615, "c": 12.761}, "sites": [["Ba", "4a", 0, 0.25, 0.125], ["Mo", "4b", 0, 0.25, 0.625], ["O", "16f", 0.1209, 0.0177, 0.7025]], "relaxed_in": "r²SCAN", "starting_structure": "a measured one from the Crystallography Open Database"}, "notes_on_the_results": {"notes": ["Band gap (HISS): 6.31 eV, direct, at Γ. r²SCAN's own gap is 4.51 eV, and direct."]}, "run_times": {"this_calculation": ["HISS single point with band energies (12 atoms, 32 k-points, bands at 3 k-points): 38 s on 16 vCPUs (Intel Xeon)."]}}